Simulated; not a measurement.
{"material": "amorphous SiO₂/largely crystalline HfO₂ with an oxide layer of Po, at 10.9×10¹⁴ cations/cm²", "family": "thinner and thicker dipole layers between amorphous silica and largely crystalline hafnia", "design": {"dopant": "Po", "codopant": null, "share": 50, "cations": 12}, "added_cations_1e14_per_cm2": {"Po": 10.88}, "method": "Learned potentials made this structure. NEP89 quenched the two films, and PET-MAD relaxed them, and then, with every mass set to 25 u, melted the middle of the stack at 5000 K, held it at 3200 K for 4.5 ps, cooled it to 1400 K in 9 ps and then to 100 K, and relaxed it. r²SCAN at 500 eV (PAW, Γ point, dipole correction) then relaxed it for up to 12 steps, towards 0.12 eV/Å. Atoms tagged 0 stayed where the potentials put them, and those tagged 2 moved as one body. The undoped stacks' and crystalline oxides' values were calculated beforehand in the DFT code, with the same PAW files. A threshold shift is the vacuum step of a blank, which is the same stack with a layer of HfO₂, less this stack's. The blank's layer has as many cations as this one. What HSE06 adds to the blank is taken from a blank with eight. No cell was tested for whether bonds still join the silica to the hafnia.", "check_against_measurements": "At this dose the method failed its check. With La, Al and Y, mean shifts from the blank were 0.37 V off, where predicting no shift gives 0.29, though the three came out in the measured order. From the stack with no layer, which wasn't the check's zero, they were 0.20 V off. The measured values were interpolated or scaled from other doses, and the other elements and quantities are unchecked at this one. No measured shift was compared for Po.", "limits": "There is no silicon channel, gate metal or fixed charge, and the layer was put at the interface by hand. The potentials have no explicit long-range electrostatics. PET-MAD's energies favour large dipoles more than r²SCAN's do, so it probably exaggerates differences between layers. The slab's free faces can set its gap. The melt's height is fixed by an assumed volume for each oxide, which the added thickness mostly repeats.", "note": "This is one small glass. Its step scatters from glass to glass by 0.6 to 1.2 V, depending on the layer, so only the mean of many is a prediction. A state's shares are as the DFT code divides it among the atoms, and another division would give other shares.", "zero_of_the_shifts": "The blank only adds HfO₂ to HfO₂, which should shift nothing, yet its vacuum step lies 0.41 ± 0.05 V from that of the stack with no layer, for an unknown cause. So the zero of these shifts is unsure by about that much, and those from the blank were mostly more negative than the measured ones.", "threshold_shift_of_all_cells_V": {"mean": -0.994, "standard_error": 0.062, "cells": 125, "mean_from_the_stack_with_no_layer": -0.578}, "r2SCAN": {"vacuum_step_hafnia_less_silica_eV": -0.079, "slab_gap_eV": 2.291, "highest_filled_state_shares": {"O": 0.84, "Si": 0.0, "Hf": 0.04, "Po": 0.12}, "lowest_empty_state_shares": {"O": 0.48, "Si": 0.02, "Hf": 0.01, "Po": 0.49}, "threshold_shift_V": -1.358, "largest_force_left_eV_per_angstrom": 0.056, "dopants": {"Po": {"effective_coordination_number": 3.89, "oxygen_bond_angstrom": 2.1, "share_of_its_oxygens_on_Si": 0.14, "share_of_its_oxygens_on_Hf": 0.59}}, "Si_O_Si_bridges": 43, "oxygens_on_one_Si": 10, "O_O_bonds": 0}, "structure_from_the_learned_potentials": {"cell_angstrom": [10.5, 10.5, 31.0], "elements": "O O O O Si O Si O O O O O Si O O Si Si Si O Si Si O O O Si O Si O O Si O O O Si O O O O O Si Si O O Si O O O O O Si Si O O O O O O Si Si O Si O O O Si Si O O Si O O Si O Hf Hf O O O O O O O O O O O O Hf O O Hf Hf O O O Hf Hf O O Hf O Hf Hf O Hf Hf Hf Hf O O Hf O Hf O O O O O O O O O O Hf O O O O Hf Hf Hf Hf O O O O Hf O Hf O O Hf O O O Po Po O O Po Po O Po O Po Po Po O O O O O O O O O O O O Po O Po O O Po O O O O Po", "tags": "010011110010000101000110111100010010000011101100100010111111000110101101212112222211122112221222111211121121112222121111211121222112122222212111111111111111111111111111111111111111", "positions_angstrom": [[7.958, 3.794, 7.523], [6.267, 8.686, 9.912], [5.118, 6.359, 5.223], [9.864, 5.05, 5.972], [2.873, 9.796, 9.393], [0.727, 2.913, 9.567], [3.145, 4.874, 10.629], [6.325, 3.534, 9.579], [9.252, 0.925, 7.674], [0.346, 1.408, 5.541], [2.257, 4.191, 11.785], [6.62, 9.999, 7.537], [1.799, 3.466, 8.485], [5.679, 4.941, 7.312], [5.818, 0.955, 5.364], [0.936, 0.744, 21.054], [1.825, 1.175, 6.219], [6.893, 9.81, 10.939], [1.164, 7.209, 6.43], [4.845, 2.131, 5.915], [5.746, 4.946, 5.679], [4.709, 5.05, 11.053], [8.96, 8.06, 17.706], [1.703, 10.051, 6.224], [0.866, 1.5, 10.362], [7.659, 9.039, 12.118], [8.775, 5.563, 11.562], [4.441, 0.848, 13.673], [5.318, 7.782, 7.553], [0.31, 5.913, 7.004], [3.46, 8.271, 5.878], [2.261, 0.716, 9.929], [8.858, 8.914, 8.703], [5.643, 9.071, 8.486], [2.854, 8.834, 10.692], [2.117, 8.838, 8.303], [7.311, 4.863, 5.214], [4.976, 3.59, 5.163], [1.847, 2.175, 7.507], [2.095, 8.552, 6.705], [9.548, 7.524, 9.305], [0.752, 2.056, 11.9], [5.673, 0.202, 11.542], [9.296, 1.217, 6.045], [7.337, 4.723, 11.605], [3.129, 3.944, 9.279], [4.357, 10.012, 8.804], [9.771, 6.56, 8.029], [8.67, 6.545, 10.277], [6.4, 3.652, 7.996], [5.002, 7.804, 5.953], [8.697, 2.614, 5.469], [0.377, 7.871, 10.16], [8.28, 0.032, 5.495], [7.74, 0.349, 9.995], [5.5, 2.803, 12.025], [2.47, 6.316, 10.394], [9.003, 0.029, 9.022], [5.682, 1.332, 12.729], [7.077, 1.461, 13.518], [6.719, 10.214, 5.9], [3.318, 1.574, 5.641], [5.481, 2.404, 7.425], [2.275, 10.234, 14.973], [0.817, 3.668, 12.372], [8.514, 4.124, 6.027], [10.261, 0.396, 9.983], [6.064, 8.851, 5.275], [5.969, 4.01, 11.066], [10.04, 4.537, 11.682], [1.253, 4.799, 7.736], [1.745, 7.641, 11.002], [6.284, 2.447, 24.014], [8.728, 9.319, 21.645], [7.749, 2.445, 25.406], [10.301, 0.466, 22.208], [10.104, 4.179, 22.185], [1.031, 5.948, 24.017], [1.031, 9.452, 24.013], [1.034, 2.45, 24.023], [9.007, 9.46, 23.816], [3.795, 7.701, 25.772], [4.886, 7.745, 22.184], [7.308, 8.498, 14.849], [7.115, 6.438, 17.054], [6.601, 4.193, 25.836], [3.758, 9.462, 23.817], [7.326, 2.239, 17.519], [0.857, 4.653, 17.467], [3.793, 4.199, 25.783], [5.171, 7.696, 24.307], [7.754, 5.944, 25.405], [9.865, 9.124, 20.066], [1.356, 7.7, 25.825], [9.009, 2.448, 23.824], [5.165, 0.698, 24.306], [6.247, 4.207, 20.139], [1.276, 8.31, 18.24], [2.326, 1.193, 21.773], [10.415, 0.7, 24.308], [7.718, 4.155, 21.538], [5.599, 5.137, 16.359], [3.398, 9.633, 21.767], [6.606, 7.695, 25.832], [3.522, 6.008, 21.646], [6.023, 7.723, 20.506], [7.754, 9.449, 25.402], [3.679, 2.739, 21.773], [5.01, 4.225, 22.248], [1.668, 9.849, 20.526], [2.503, 5.948, 25.402], [6.281, 9.447, 24.017], [2.502, 2.449, 25.411], [9.041, 4.199, 25.779], [6.029, 0.808, 18.15], [1.349, 0.697, 25.835], [4.96, 7.176, 16.116], [7.624, 6.002, 19.743], [9.302, 2.445, 17.458], [5.263, 7.635, 18.594], [9.04, 0.697, 25.781], [7.65, 7.546, 21.81], [2.515, 4.304, 21.393], [8.956, 5.875, 21.632], [6.598, 0.698, 25.831], [9.265, 4.504, 15.65], [3.791, 0.7, 25.779], [1.353, 4.201, 25.837], [10.418, 7.7, 24.304], [9.003, 2.488, 21.492], [0.948, 7.805, 20.37], [10.417, 4.197, 24.311], [2.576, 6.616, 19.585], [9.008, 5.95, 23.82], [9.045, 7.701, 25.773], [3.761, 5.945, 23.82], [2.502, 9.452, 25.401], [3.758, 2.452, 23.825], [5.166, 4.194, 24.311], [3.065, 2.857, 17.034], [6.282, 5.943, 24.02], [3.25, 7.449, 17.739], [1.612, 0.612, 17.499], [7.864, 0.755, 21.746], [6.31, 4.036, 18.073], [10.394, 9.774, 17.766], [7.941, 3.722, 14.231], [7.236, 9.369, 20.084], [4.776, 0.75, 22.219], [3.029, 9.763, 13.176], [6.813, 7.306, 13.325], [4.753, 2.761, 20.077], [8.585, 0.044, 14.601], [2.216, 7.058, 16.019], [8.95, 6.088, 18.102], [3.353, 0.654, 16.53], [2.78, 6.3, 14.279], [1.565, 7.8, 12.582], [10.14, 9.72, 15.729], [10.179, 6.207, 19.982], [7.599, 0.487, 16.253], [0.884, 3.92, 13.939], [9.359, 2.044, 14.628], [6.675, 3.278, 15.766], [0.123, 1.89, 20.254], [6.761, 5.545, 14.577], [3.977, 9.334, 17.231], [2.392, 7.752, 21.843], [7.629, 2.422, 19.701], [0.202, 3.072, 16.06], [8.69, 6.462, 12.919], [6.147, 0.671, 20.237], [4.052, 8.083, 13.721], [5.079, 5.854, 20.369], [2.548, 4.14, 18.493], [4.655, 9.454, 20.282], [3.867, 5.415, 17.593], [4.156, 4.979, 14.876], [10.204, 7.652, 22.161], [6.321, 8.425, 16.986]]}, "structure_after_r2SCAN": {"cell_angstrom": [10.5, 10.5, 31.0], "elements": "O O O O Si O Si O O O O O Si O O Si Si Si O Si Si O O O Si O Si O O Si O O O Si O O O O O Si Si O O Si O O O O O Si Si O O O O O O Si Si O Si O O O Si Si O O Si O O Si O Hf Hf O O O O O O O O O O O O Hf O O Hf Hf O O O Hf Hf O O Hf O Hf Hf O Hf Hf Hf Hf O O Hf O Hf O O O O O O O O O O Hf O O O O Hf Hf Hf Hf O O O O Hf O Hf O O Hf O O O Po Po O O Po Po O Po O Po Po Po O O O O O O O O O O O O Po O Po O O Po O O O O Po", "tags": "010011110010000101000110111100010010000011101100100010111111000110101101212112222211122112221222111211121121112222121111211121222112122222212111111111111111111111111111111111111111", "positions_angstrom": [[7.958, 3.794, 7.523], [6.267, 8.667, 9.904], [5.118, 6.359, 5.223], [9.864, 5.05, 5.972], [2.874, 9.789, 9.398], [0.72, 2.904, 9.557], [3.127, 4.862, 10.654], [6.315, 3.548, 9.579], [9.252, 0.925, 7.674], [0.346, 1.408, 5.541], [2.237, 4.181, 11.809], [6.62, 9.999, 7.537], [1.799, 3.466, 8.485], [5.679, 4.941, 7.312], [5.818, 0.955, 5.364], [0.948, 0.71, 21.161], [1.825, 1.175, 6.219], [6.891, 9.773, 10.956], [1.164, 7.209, 6.43], [4.845, 2.131, 5.915], [5.746, 4.946, 5.679], [4.691, 5.036, 11.078], [8.807, 8.082, 17.87], [1.703, 10.051, 6.224], [0.865, 1.498, 10.362], [7.62, 8.984, 12.138], [8.757, 5.529, 11.588], [4.428, 0.792, 13.661], [5.318, 7.782, 7.553], [0.31, 5.913, 7.004], [3.46, 8.271, 5.878], [2.259, 0.71, 9.933], [8.858, 8.914, 8.703], [5.643, 9.071, 8.486], [2.848, 8.823, 10.689], [2.117, 8.838, 8.303], [7.311, 4.863, 5.214], [4.976, 3.59, 5.163], [1.847, 2.175, 7.507], [2.095, 8.552, 6.705], [9.539, 7.513, 9.317], [0.748, 2.041, 11.9], [5.667, 0.17, 11.539], [9.296, 1.217, 6.045], [7.312, 4.697, 11.632], [3.118, 3.936, 9.299], [4.357, 10.012, 8.804], [9.771, 6.56, 8.029], [8.681, 6.519, 10.299], [6.4, 3.652, 7.996], [5.002, 7.804, 5.953], [8.697, 2.614, 5.469], [0.371, 7.869, 10.167], [8.28, 0.032, 5.495], [7.743, 0.325, 10.017], [5.465, 2.766, 12.002], [2.453, 6.302, 10.406], [8.998, 0.027, 9.028], [5.664, 1.3, 12.726], [7.052, 1.453, 13.517], [6.719, 10.214, 5.9], [3.318, 1.574, 5.641], [5.481, 2.404, 7.425], [2.257, 10.145, 14.984], [0.8, 3.645, 12.407], [8.514, 4.124, 6.027], [10.261, 0.394, 9.982], [6.064, 8.851, 5.275], [5.948, 3.989, 11.076], [10.017, 4.498, 11.703], [1.253, 4.799, 7.736], [1.739, 7.634, 11.015], [6.308, 2.42, 24.131], [8.728, 9.308, 21.775], [7.773, 2.418, 25.524], [10.331, 0.426, 22.32], [10.115, 4.156, 22.278], [1.055, 5.92, 24.134], [1.055, 9.425, 24.131], [1.058, 2.423, 24.141], [9.031, 9.433, 23.933], [3.819, 7.674, 25.89], [4.901, 7.712, 22.294], [7.296, 8.392, 14.899], [7.103, 6.364, 17.101], [6.625, 4.166, 25.953], [3.782, 9.434, 23.935], [7.264, 2.17, 17.634], [0.847, 4.469, 17.616], [3.817, 4.172, 25.901], [5.195, 7.668, 24.424], [7.778, 5.917, 25.523], [9.874, 9.156, 20.182], [1.38, 7.673, 25.943], [9.033, 2.421, 23.942], [5.189, 0.67, 24.423], [6.232, 4.169, 20.253], [1.184, 8.282, 18.31], [2.334, 1.17, 21.882], [10.439, 0.673, 24.426], [7.725, 4.139, 21.637], [5.566, 5.077, 16.451], [3.412, 9.596, 21.889], [6.63, 7.668, 25.949], [3.538, 5.984, 21.795], [6.035, 7.682, 20.617], [7.778, 9.422, 25.52], [3.696, 2.708, 21.902], [5.042, 4.181, 22.349], [1.697, 9.826, 20.615], [2.527, 5.92, 25.52], [6.305, 9.42, 24.134], [2.526, 2.422, 25.528], [9.065, 4.172, 25.897], [5.98, 0.79, 18.258], [1.373, 0.67, 25.952], [4.903, 7.115, 16.214], [7.585, 5.983, 19.823], [9.288, 2.22, 17.51], [5.285, 7.604, 18.681], [9.064, 0.67, 25.898], [7.658, 7.507, 21.92], [2.546, 4.28, 21.491], [8.97, 5.847, 21.775], [6.622, 0.67, 25.949], [9.213, 4.393, 15.794], [3.815, 0.673, 25.897], [1.377, 4.174, 25.955], [10.442, 7.673, 24.421], [9.006, 2.468, 21.612], [0.94, 7.795, 20.483], [10.441, 4.17, 24.429], [2.543, 6.605, 19.65], [9.032, 5.923, 23.937], [9.069, 7.674, 25.89], [3.785, 5.918, 23.937], [2.526, 9.425, 25.518], [3.782, 2.425, 23.942], [5.19, 4.167, 24.428], [3.18, 2.719, 17.291], [6.306, 5.916, 24.138], [3.228, 7.403, 17.846], [1.498, 0.619, 17.473], [7.88, 0.745, 21.849], [6.289, 3.99, 18.15], [10.325, 9.759, 17.898], [7.924, 3.625, 14.341], [7.233, 9.34, 20.22], [4.809, 0.723, 22.31], [3.043, 9.684, 13.235], [6.81, 7.223, 13.386], [4.73, 2.738, 20.176], [8.548, -0.021, 14.688], [2.176, 6.989, 16.117], [8.911, 6.11, 18.242], [3.297, 0.598, 16.614], [2.768, 6.242, 14.404], [1.576, 7.787, 12.594], [10.051, 9.674, 15.849], [10.138, 6.216, 20.067], [7.472, 0.415, 16.275], [0.838, 3.87, 13.973], [9.328, 1.967, 14.709], [6.636, 3.2, 15.837], [0.131, 1.846, 20.35], [6.699, 5.473, 14.601], [3.859, 9.303, 17.349], [2.398, 7.721, 21.942], [7.62, 2.418, 19.784], [0.151, 2.97, 16.198], [8.673, 6.416, 12.95], [6.132, 0.63, 20.374], [4.079, 8.02, 13.783], [5.051, 5.822, 20.47], [2.566, 4.065, 18.645], [4.651, 9.414, 20.396], [3.822, 5.346, 17.693], [4.097, 4.892, 14.968], [10.218, 7.63, 22.256], [6.316, 8.334, 17.065]]}, "run_times": ["melt and quench of 2 cells with the learned potential PET-MAD, 64 runs (180 atoms): 2,282 to 5,614 s each on 4 vCPUs (AMD EPYC, Intel Xeon).", "r²SCAN relaxation, 125 runs (180 atoms): 620 to 2,383 s each on 16 vCPUs (AMD EPYC, Intel Xeon).", "HSE06 single point, 4 runs (180 atoms): 995 to 1,113 s each on 16 vCPUs (AMD EPYC)."]}